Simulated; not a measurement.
{"formula": "Ba5Ta4O15", "space_group": "P-3m1", "property": "relaxed structure and ground state", "method": {"name": "PBEsol", "program": "dft", "in_general": "The crystal is relaxed with density functional theory in a plane-wave PAW code, using PBEsol, a GGA functional, with spin. DFT starts from a learned potential's guess (PET-MAD or PET-OMat) where that lies near the starting structure, and from the starting structure too where the guess goes far. A few collinear magnetic orders are tried wherever a moment survives, and the relaxation keeps the starting symmetry unless such an order lowers it. All this is at 0 K, for perfectly ordered crystals, without zero-point energy, spin–orbit coupling, a Hubbard U or long-range dispersion forces."}, "structure": {"cell": {"a": 5.763, "c": 11.763}, "sites": [["Ba", "1a", 0, 0, 0], ["Ba", "2d", "1/3", "2/3", 0.2127], ["Ba", "2d", "1/3", "2/3", 0.5674], ["Ta", "2c", 0, 0, 0.3143], ["Ta", "2d", "1/3", "2/3", 0.8961], ["O", "3e", 0.5, 0, 0], ["O", "6i", 0.1648, 0.8352, 0.3871], ["O", "6i", 0.1678, 0.8322, 0.8087]], "relaxed_in": "PBEsol", "starting_structure": "a measured one from the Crystallography Open Database", "before_relaxation": {"space_group": "P-3m1", "cell": {"a": 5.789, "c": 11.82}, "sites": [["Ba", "1a", 0, 0, 0], ["Ba", "2d", "1/3", "2/3", 0.2128], ["Ba", "2d", "1/3", "2/3", 0.5696], ["Ta", "2c", 0, 0, 0.3141], ["Ta", "2d", "1/3", "2/3", 0.8971], ["O", "3e", 0.5, 0, 0], ["O", "6i", 0.1641, 0.8359, 0.3841], ["O", "6i", 0.1679, 0.8321, 0.8078]]}}, "values": {"volume_Å3_per_atom": 14.1, "density_g_per_cm3": 8.1, "formation_energy_eV_per_atom": -3.115, "band_gap_eV": 3.09, "least_direct_gap_eV": 3.11, "magnetic_order": "none"}, "measured": ["Measured at 298 K: a = 5.789 Å and c = 11.820 Å (Hojamberdiev et al., Dalton Transactions, 2016; COD 7039792). The relaxed volume is 1.4% smaller. In the measured cell, the relaxed fractional coordinates put every atom within 0.04 Å of its measured place."], "notes_on_the_results": {"notes": ["Relaxed Ba₅Ta₄O₁₅: space group P-3m1, 24 atoms in the primitive cell, 14.10 Å³ per atom, 8.10 g/cm³", "Neighbours: Ba1 and Ba2 have 12 O at 2.65 to 3.00 Å [BaO₁₂ cuboctahedron]. Ba3 has 12 O (3 at 2.71, 6 at 2.93 and 3 at 3.28 Å) [BaO₁₂ anticuboctahedron]. Ta1 has 6 O (3 at 1.85 and 3 at 2.21 Å) [TaO₆ octahedron, uneven bonds, angles 82 to 100°]. Ta2 has 6 O (3 at 1.95 and 3 at 2.06 Å) [TaO₆ octahedron, angles 88 to 95°]. O1 has 2 Ta at 2.06 Å (180° apart) and 4 Ba (2 at 2.88 and 2 at 3.00 Å). O2 has 1 Ta at 1.85 Å and 4 Ba (1 at 2.65, 1 at 2.71 and 2 at 2.93 Å). O3 has 2 Ta at 1.95 and 2.21 Å (171° apart) and 4 Ba (1 at 2.81, 2 at 2.89 and 1 at 3.28 Å). The shortest Ba–Ta distance is 3.54 Å and Ba–Ba 3.69 Å.", "Formation energy: −3.115 eV per atom, from bcc Ba (space group Im-3m), bcc Ta (space group Im-3m) and O₂ molecules.", "Magnetism: no moments survive from a start with parallel spins.", "Band gap (PBEsol): 3.09 eV, indirect, from A to Γ. At their nearest, the two edges' k-points lie 0.27 Å⁻¹ apart. The least direct gap is 3.11 eV, at A."]}, "run_times": {"this_calculation": ["PBEsol single point, 2 runs (24 atoms): 11 s (36 k-points, spin-polarised) and 13 s (196 k-points) on 4 vCPUs (AMD EPYC).", "PBEsol relaxation (24 atoms, 36 k-points, 7 steps): 12 s on 4 vCPUs (AMD EPYC).", "PBEsol single point with band energies (24 atoms, 36 k-points, bands at 46 k-points): 6 s on 16 vCPUs (AMD EPYC).", "PBEsol single point with band energies (24 atoms, 36 k-points, bands at 9 k-points): 6 s on 4 vCPUs (AMD EPYC).", "Together these used 4.4 vCPU-minutes."]}}